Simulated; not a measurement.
{"formula": "Hf3Zn3N", "space_group": "Fd-3m", "property": "thermal expansion", "method": {"name": "the quasi-harmonic approximation to first order (Grüneisen's relation), by finite displacements in r²SCAN", "program": "The DFT code for the forces and stresses, with our own scripts for the phonons and their sums", "known_error": "In our test of r²SCAN on 24 metals, mostly elements, the mean coefficient near 300 K was typically 10% from the measured one, and nine in ten were within 27%."}, "notes": ["The phonons are frozen waves at one special wavevector, in a supercell of 56 atoms, with the crystal pulled and pushed by up to 0.8%.", "The modes and the stiffness are kept as at 0 K, so above 300 K a real crystal's coefficient usually rises further than these do.", "The full quasi-harmonic approximation, which lets the crystal soften as it swells, is no surer than the first order. Here the full approximation takes each frequency as a straight line in the strain. In our test on seven cubic crystals, a fifth to a third of its rise over the first-order value came from that simplification.", "In our test, a finer set of wavevectors typically moved the Grüneisen parameter of a group of modes by under 0.1, but by up to 0.4, and its mean frequency by up to 6%.", "The listed modes are at the volume of 0 K, and their Grüneisen parameters are for pressure from all sides. A single mode's is less sure than a group's, above all at a low frequency.", "Left out are defects, melting and other changes of phase, and any anharmonicity beyond the modes' shift with strain.", "A mean coefficient is over the directions, and at one temperature unless a range is named. The bulk moduli are Reuss's bound. Those at 0 and 300 K are the static lattice's at those temperatures' volumes, so they have only the softening that comes from swelling. The modes are grouped by frequency, and their Grüneisen parameters are weighted by heat capacity. Those, the thermal pressures and any compliances are at the volume of 0 K with zero-point motion, and the mean coefficient is the thermal pressure over three times the modulus there.", "The values leave out spin–orbit coupling."], "structure": {"origin_choice": 2, "cell": {"a": 11.941}, "sites": [["Hf", "48f", 0.4385, 0.125, 0.125], ["Zn", "16c", 0, 0, 0], ["Zn", "32e", 0.2065, 0.2065, 0.2065], ["N", "16d", 0.5, 0.5, 0.5]], "relaxed_in": "r²SCAN", "starting_structure": "a calculated one from the Materials Project"}, "values": {"mean_linear_expansion_at_300_K_1e-6_per_K": 10.1, "mean_linear_expansion_by_temperature_1e-6_per_K": {"100 K": 6.7, "200 K": 9.2, "300 K": 10.1, "400 K": 10.5, "500 K": 10.8, "700 K": 11.1, "1000 K": 11.4, "1300 K": 11.6}, "mean_linear_expansion_from_300_to_1000_K_1e-6_per_K": 10.9, "fully_quasi_harmonic_expansion_at_300_K_1e-6_per_K": 10.6, "electrons_part_of_expansion_1e-6_per_K": 0.2, "mean_gruneisen_parameter_at_300_K": 1.75, "mean_frequency_by_third_of_the_modes_cm-1": {"lowest": 99, "middle": 146, "highest": 326}, "gruneisen_parameter_by_third_of_the_modes": {"lowest": 1.7, "middle": 1.6, "highest": 1.9}, "part_of_mean_expansion_by_third_of_the_modes_1e-6_per_K": {"lowest": 3.5, "middle": 3.3, "highest": 3.1}, "thermal_pressure_at_300_K_MPa_per_K": 4.4, "zero_point_swelling_percent_of_volume": 0.44, "volume_at_300_K_Å3_per_atom": 15.37, "density_at_300_K_g_per_cm3": 11.51, "static_bulk_modulus_GPa": 148, "bulk_modulus_at_0_K_GPa": 146, "bulk_modulus_at_300_K_GPa": 142, "heat_capacity_at_constant_pressure_at_300_K_J_per_K_mol_atoms": 23.6, "specific_heat_at_300_K_J_per_g_K": 0.221, "electrons_part_of_heat_capacity_J_per_K_mol_atoms": 0.4, "calculated_wavevectors": [{"at": "X", "modes_as_cm-1_and_gruneisen_parameter": [[64, 1.6], [64, 1.6], [69, 1.2], [69, 1.2], [74, 1.1], [74, 1.1], [80, 1.5], [80, 1.5], [87, 1.6], [87, 1.6], [95, 1.8], [95, 1.8], [102, 1.6], [102, 1.6], [103, 2.3], [103, 2.3], [107, 1.7], [107, 1.7], [114, 1.8], [114, 1.8], [119, 2.1], [119, 2.1], [123, 2.2], [123, 2.2], [125, 1.9], [125, 1.9], [126, 1.4], [126, 1.4], [126, 1.6], [126, 1.6], [128, 1.7], [128, 1.7], [132, 1.5], [132, 1.5], [134, 2.0], [134, 2.0], [136, 1.0], [136, 1.0], [137, 1.0], [137, 1.0], [140, 1.8], [140, 1.8], [142, 1.4], [142, 1.4], [156, 1.9], [156, 1.9], [158, 1.3], [158, 1.3], [159, 2.0], [159, 2.0], [162, 1.7], [162, 1.7], [170, 1.91], [170, 1.91], [171, 2.03], [171, 2.03], [179, 1.91], [179, 1.91], [183, 1.94], [183, 1.94], [185, 2.21], [185, 2.21], [188, 1.61], [188, 1.61], [188, 2.17], [188, 2.17], [190, 2.25], [190, 2.25], [225, 2.12], [225, 2.12], [225, 2.16], [225, 2.16], [473, 1.72], [473, 1.72], [490, 1.68], [490, 1.68], [493, 1.7], [493, 1.7], [505, 1.46], [505, 1.46], [509, 1.63], [509, 1.63], [527, 1.46], [527, 1.46]]}]}, "ground_state": {"method": "r²SCAN", "program": "dft", "energy_above_hull_meV_per_atom": 0, "magnetic_order": "none"}, "notes_on_the_results": {"notes": ["The wavevectors were chosen by the learned potentials PET-OMAD and PET-MAD, which give 12.9 and 11.2 × 10⁻⁶/K for the mean coefficient at 300 K, on structures that the potentials relaxed and DFT didn't. In our tests on smaller cells such a set typically missed a denser one's mean coefficient by 1%, and one time in ten by 4%.", "No mode at these wavevectors has a negative Grüneisen parameter.", "In DFT the crystal has no imaginary mode at the wavevectors that were calculated for these numbers, near the volume that zero-point motion gives it. The electrons are smeared by 0.25 eV, which can hide an instability that comes from states near the Fermi level. The crystal is stable throughout the zone in the learned potentials PET-OMAD, PET-MAD and PET-OMat, on structures that the potentials relaxed and DFT didn't.", "A separate calculation of its harmonic spectrum, by frozen waves, found no imaginary mode at its own wavevectors."]}, "run_times": {"this_property": ["The learned potential PET-OMAD, relaxation, and quasi-harmonic phonons in supercells (28-atom unit cell): 3.3 min on 4 vCPUs (AMD EPYC).", "The learned potential PET-MAD, relaxation, and quasi-harmonic phonons in supercells (28-atom unit cell): 5.1 min on 4 vCPUs (AMD EPYC).", "The learned potential PET-OMat, relaxation, and quasi-harmonic phonons in supercells (28-atom unit cell): 3.5 min on 4 vCPUs (AMD EPYC).", "r²SCAN single point, 10 runs (28 atoms, 5×5×5 k-mesh): 42 to 60 s each on 4 vCPUs (AMD EPYC), summing to 8.6 min.", "r²SCAN single point, 14 runs (56 atoms, 36 k-points): 1.8 to 2.7 min each on 16 vCPUs (AMD EPYC), summing to 36 min.", "Together these used 11 vCPU-hours."]}}